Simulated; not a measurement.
{"formula": "Sc4MgHf2", "space_group": "R-3m", "property": "a calculation that gave no result", "of": {"calculation": "magnetocrystalline anisotropy", "settings": {"functional": "r2SCAN", "self-consistent": false}}, "method": {"name": "magnetocrystalline anisotropy, for the crystal as relaxed in r²SCAN", "program": "dft"}, "notes": ["The remaining notes are on the crystal's structure and ground state.", "r²SCAN can give a metal moments that are too large, or that the real one lacks, and can choose the wrong order."], "caution": "The crystal's structure or ground state is in some doubt; see the notes after the results.", "structure": {"cell": {"a": 3.242, "c": 54.966}, "sites": [["Sc", "6c", 0, 0, 0.0971], ["Sc", "6c", 0, 0, 0.382], ["Mg", "3a", 0, 0, 0], ["Hf", "6c", 0, 0, 0.1888]], "relaxed_in": "r²SCAN", "starting_structure": "a calculated one from the Alexandria database"}, "ground_state": {"method": "r²SCAN", "program": "dft", "energy_above_hull_meV_per_atom": 43, "magnetic_order": "antiferromagnetic", "kind_of_order_is_decided_in_this_method": false}, "notes_on_the_results": {"notes": ["The anisotropy is not settled, since the spins' response to spin–orbit coupling could not be solved.", "The remaining notes are on the crystal's structure and ground state.", "The magnetic order is undecided, since the lowest states are too close to rank with confidence."]}, "run_times": {"this_calculation": ["r²SCAN single point with force-theorem magnetic anisotropy, stopped by an error (14 atoms, 169 k-points, spin-polarised): 2.0 min on 16 vCPUs (AMD EPYC)."]}}